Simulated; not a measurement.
{"series": "on hydroxylated hexagonal La₂O₃(0001), with 10.0 OH per nm²: first a precursor of Zr binds at O–H and loses NMe₂ as HNMe₂; and in this step the grafted group loses NMe₂ as HNMe₂ to another O–H", "what_changes": "the rest of the precursor", "about": "These values are gathered from the members' own records, and the series may have further members that aren't given here. A pair of members is compared in the methods that have both. The methods disagree on it if two put it in opposite orders, each by more than any stated margin, and it's otherwise too close to tell if one is within that margin. Signs are counted likewise. A percentage is null where the mean size is within the margin. Agreement between methods doesn't show that they're right.", "quantities": [{"quantity": "the barrier from the lowest earlier minimum on the surface to the saddle, in eV", "methods_and_checks": ["Plane-wave PAW DFT on slabs in the DFT code, with no zero-point terms. A learned potential proposed the structures, r²SCAN+rVV10 converged them, and any other method is a single point on those. This sort of step missed our check against measurements. Against 4 measured apparent activation energies, of silanes with silica's OH and of water with Al–CH₃, with zero-point terms added, r²SCAN+rVV10 was off by 0.27 eV on average (31% of their mean size), and too low in 2. On the same structures the error was 0.26 eV (30%) in HSE06-D3(BJ), 0.28 eV (33%) in rev-vdW-DF2, 0.48 eV (56%) in RPBE. Of 5 differences over 0.3 eV between those cases, r²SCAN+rVV10 had the right sign in 3, and was off by 0.45 eV (55%) on average. One reference was measured in supercritical CO₂, and one is our slope through two measured rates. No barrier of a metal precursor, or on a nitride, was checked. As a rough test of energies, one molecule's ligand exchanges in r²SCAN+rVV10 released this share of a whole cycle's measured heat, which includes the film's condensation: 72% for Al₂O₃. RPBE has no dispersion term, so can put a state that dispersion binds, as it does a large adsorbed molecule, far too high. The methods' agreement is therefore also counted without it."], "members": [{"member": "Zr(NMe₂)₄", "r²SCAN+rVV10": 0.27, "HSE06-D3(BJ)": 0.24, "rev-vdW-DF2": 0.21, "RPBE": 0.18, "ωB97M-V": 0.36}, {"member": "ZrCp(NMe₂)₃", "note": "Its own record lists a doubt. Its step draws two distant sites together, and its energies may be far lower at a closer pair. Its largest rise ends at a product far above its lowest.", "r²SCAN+rVV10": 0.21, "HSE06-D3(BJ)": 0.27, "rev-vdW-DF2": 0.18, "RPBE": 0.46, "ωB97M-V": 0.32}], "agreement": {"margin": 0.03, "all methods but RPBE": {"on_each_member's_sign": {"agree": 2, "disagree": 0}, "on_each_pair's_order": {"agree": 0, "disagree": 0, "too_close_to_tell": 1}}, "all methods": {"on_each_member's_sign": {"agree": 2, "disagree": 0}, "on_each_pair's_order": {"agree": 0, "disagree": 1}}, "HSE06-D3(BJ) against r²SCAN+rVV10": {"on_each_member's_sign": {"agree": 2, "disagree": 0}, "on_each_pair's_order": {"agree": 0, "disagree": 0, "too_close_to_tell": 1}, "mean_difference": 0.015, "mean_absolute_difference_as_percent_of_the_mean_size": 18.8, "mean_absolute_difference_in_changes_between_members_as_percent_of_their_mean_size": 150.0}, "rev-vdW-DF2 against r²SCAN+rVV10": {"on_each_member's_sign": {"agree": 2, "disagree": 0}, "on_each_pair's_order": {"agree": 0, "disagree": 0, "too_close_to_tell": 1}, "mean_difference": -0.045, "mean_absolute_difference_as_percent_of_the_mean_size": 18.8, "mean_absolute_difference_in_changes_between_members_as_percent_of_their_mean_size": 50.0}, "ωB97M-V against r²SCAN+rVV10": {"on_each_member's_sign": {"agree": 2, "disagree": 0}, "on_each_pair's_order": {"agree": 1, "disagree": 0}, "mean_difference": 0.1, "mean_absolute_difference_as_percent_of_the_mean_size": 41.7, "mean_absolute_difference_in_changes_between_members_as_percent_of_their_mean_size": 33.3}, "RPBE against r²SCAN+rVV10": {"on_each_member's_sign": {"agree": 2, "disagree": 0}, "on_each_pair's_order": {"agree": 0, "disagree": 1}, "mean_difference": 0.08, "mean_absolute_difference_as_percent_of_the_mean_size": 70.8, "mean_absolute_difference_in_changes_between_members_as_percent_of_their_mean_size": 566.7}}}, {"quantity": "the largest rise on the whole way from the reactants to the products, any desorption included, in eV", "methods_and_checks": ["Plane-wave PAW DFT on slabs in the DFT code, with no zero-point terms. A learned potential proposed the structures, r²SCAN+rVV10 converged them, and any other method is a single point on those. This sort of step missed our check against measurements. Against 4 measured apparent activation energies, of silanes with silica's OH and of water with Al–CH₃, with zero-point terms added, r²SCAN+rVV10 was off by 0.27 eV on average (31% of their mean size), and too low in 2. On the same structures the error was 0.26 eV (30%) in HSE06-D3(BJ), 0.28 eV (33%) in rev-vdW-DF2, 0.48 eV (56%) in RPBE. Of 5 differences over 0.3 eV between those cases, r²SCAN+rVV10 had the right sign in 3, and was off by 0.45 eV (55%) on average. One reference was measured in supercritical CO₂, and one is our slope through two measured rates. No barrier of a metal precursor, or on a nitride, was checked. As a rough test of energies, one molecule's ligand exchanges in r²SCAN+rVV10 released this share of a whole cycle's measured heat, which includes the film's condensation: 72% for Al₂O₃. RPBE has no dispersion term, so can put a state that dispersion binds, as it does a large adsorbed molecule, far too high. The methods' agreement is therefore also counted without it."], "members": [{"member": "Zr(NMe₂)₄", "r²SCAN+rVV10": 0.72, "HSE06-D3(BJ)": 0.66, "rev-vdW-DF2": 0.59, "RPBE": 0.18, "ωB97M-V": 0.78}, {"member": "ZrCp(NMe₂)₃", "note": "Its own record lists a doubt. Its step draws two distant sites together, and its energies may be far lower at a closer pair. Its largest rise ends at a product far above its lowest.", "r²SCAN+rVV10": 0.71, "HSE06-D3(BJ)": 0.65, "rev-vdW-DF2": 0.56, "RPBE": 0.46, "ωB97M-V": 0.77}], "agreement": {"margin": 0.03, "all methods but RPBE": {"on_each_member's_sign": {"agree": 2, "disagree": 0}, "on_each_pair's_order": {"agree": 0, "disagree": 0, "too_close_to_tell": 1}}, "all methods": {"on_each_member's_sign": {"agree": 2, "disagree": 0}, "on_each_pair's_order": {"agree": 0, "disagree": 0, "too_close_to_tell": 1}}, "HSE06-D3(BJ) against r²SCAN+rVV10": {"on_each_member's_sign": {"agree": 2, "disagree": 0}, "on_each_pair's_order": {"agree": 0, "disagree": 0, "too_close_to_tell": 1}, "mean_difference": -0.06, "mean_absolute_difference_as_percent_of_the_mean_size": 8.4, "mean_absolute_difference_in_changes_between_members_as_percent_of_their_mean_size": null}, "rev-vdW-DF2 against r²SCAN+rVV10": {"on_each_member's_sign": {"agree": 2, "disagree": 0}, "on_each_pair's_order": {"agree": 0, "disagree": 0, "too_close_to_tell": 1}, "mean_difference": -0.14, "mean_absolute_difference_as_percent_of_the_mean_size": 19.6, "mean_absolute_difference_in_changes_between_members_as_percent_of_their_mean_size": null}, "ωB97M-V against r²SCAN+rVV10": {"on_each_member's_sign": {"agree": 2, "disagree": 0}, "on_each_pair's_order": {"agree": 0, "disagree": 0, "too_close_to_tell": 1}, "mean_difference": 0.06, "mean_absolute_difference_as_percent_of_the_mean_size": 8.4, "mean_absolute_difference_in_changes_between_members_as_percent_of_their_mean_size": null}, "RPBE against r²SCAN+rVV10": {"on_each_member's_sign": {"agree": 2, "disagree": 0}, "on_each_pair's_order": {"agree": 0, "disagree": 0, "too_close_to_tell": 1}, "mean_difference": -0.395, "mean_absolute_difference_as_percent_of_the_mean_size": 55.2, "mean_absolute_difference_in_changes_between_members_as_percent_of_their_mean_size": null}}}, {"quantity": "the reaction energy, in eV", "methods_and_checks": ["Plane-wave PAW DFT on slabs in the DFT code, with no zero-point terms. A learned potential proposed the structures, r²SCAN+rVV10 converged them, and any other method is a single point on those. This sort of step missed our check against measurements. Against 4 measured apparent activation energies, of silanes with silica's OH and of water with Al–CH₃, with zero-point terms added, r²SCAN+rVV10 was off by 0.27 eV on average (31% of their mean size), and too low in 2. On the same structures the error was 0.26 eV (30%) in HSE06-D3(BJ), 0.28 eV (33%) in rev-vdW-DF2, 0.48 eV (56%) in RPBE. Of 5 differences over 0.3 eV between those cases, r²SCAN+rVV10 had the right sign in 3, and was off by 0.45 eV (55%) on average. One reference was measured in supercritical CO₂, and one is our slope through two measured rates. No barrier of a metal precursor, or on a nitride, was checked. As a rough test of energies, one molecule's ligand exchanges in r²SCAN+rVV10 released this share of a whole cycle's measured heat, which includes the film's condensation: 72% for Al₂O₃. RPBE has no dispersion term, so can put a state that dispersion binds, as it does a large adsorbed molecule, far too high. The methods' agreement is therefore also counted without it."], "members": [{"member": "Zr(NMe₂)₄", "r²SCAN+rVV10": 0.25, "HSE06-D3(BJ)": 0.21, "rev-vdW-DF2": 0.06, "RPBE": -0.95, "ωB97M-V": 0.31}, {"member": "ZrCp(NMe₂)₃", "note": "Its own record lists a doubt. Its step draws two distant sites together, and its energies may be far lower at a closer pair. Its largest rise ends at a product far above its lowest.", "r²SCAN+rVV10": -0.08, "HSE06-D3(BJ)": -0.07, "rev-vdW-DF2": -0.18, "RPBE": -1.07, "ωB97M-V": -0.08}], "agreement": {"margin": 0.03, "all methods but RPBE": {"on_each_member's_sign": {"agree": 2, "disagree": 0}, "on_each_pair's_order": {"agree": 1, "disagree": 0}}, "all methods": {"on_each_member's_sign": {"agree": 1, "disagree": 1}, "on_each_pair's_order": {"agree": 1, "disagree": 0}}, "HSE06-D3(BJ) against r²SCAN+rVV10": {"on_each_member's_sign": {"agree": 2, "disagree": 0}, "on_each_pair's_order": {"agree": 1, "disagree": 0}, "mean_difference": -0.015, "mean_absolute_difference_as_percent_of_the_mean_size": 15.2, "mean_absolute_difference_in_changes_between_members_as_percent_of_their_mean_size": 15.2}, "rev-vdW-DF2 against r²SCAN+rVV10": {"on_each_member's_sign": {"agree": 2, "disagree": 0}, "on_each_pair's_order": {"agree": 1, "disagree": 0}, "mean_difference": -0.145, "mean_absolute_difference_as_percent_of_the_mean_size": 87.9, "mean_absolute_difference_in_changes_between_members_as_percent_of_their_mean_size": 27.3}, "ωB97M-V against r²SCAN+rVV10": {"on_each_member's_sign": {"agree": 2, "disagree": 0}, "on_each_pair's_order": {"agree": 1, "disagree": 0}, "mean_difference": 0.03, "mean_absolute_difference_as_percent_of_the_mean_size": 18.2, "mean_absolute_difference_in_changes_between_members_as_percent_of_their_mean_size": 18.2}, "RPBE against r²SCAN+rVV10": {"on_each_member's_sign": {"agree": 1, "disagree": 1}, "on_each_pair's_order": {"agree": 1, "disagree": 0}, "mean_difference": -1.09, "mean_absolute_difference_as_percent_of_the_mean_size": 663.6, "mean_absolute_difference_in_changes_between_members_as_percent_of_their_mean_size": 63.6}}}]}